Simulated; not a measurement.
{"formula": "Mg6Au2Al", "space_group": "Immm", "property": "electric field gradients and quadrupole couplings", "method": {"name": "r²SCAN", "program": "dft", "known_error": "These runs use's own PAW data, which differ from the ground state's."}, "notes": ["The gradients are for atoms at rest. Vzz is the tensor's principal value of largest size. A coupling is the size of eQVzz/h, for the isotope's tabulated quadrupole moment Q (Stone, IAEA, INDC(NDS)-0833, 2021). A site's number counts its element's sites in the structure's order.", "Spin–orbit coupling is left out, which can move the gradients at and beside Au. In our tests it moved some heavy elements' by next to nothing, and Bi's in Bi₂Se₃ by over half."], "caution": "Some of these results are doubtful; see the notes after them.", "values": {"sites": {"Mg1": {"Vzz_1e21_V_per_m2": -0.78, "asymmetry": 0.36, "isotope": "25Mg", "quadrupole_coupling_size_MHz": 3.74, "highest_NQR_line_MHz": 1.09}, "Mg2": {"Vzz_1e21_V_per_m2": 1.75, "asymmetry": 0.05, "isotope": "25Mg", "quadrupole_coupling_size_MHz": 8.41, "highest_NQR_line_MHz": 2.52}, "Mg3": {"Vzz_1e21_V_per_m2": -2.07, "asymmetry": 0.15, "isotope": "25Mg", "quadrupole_coupling_size_MHz": 9.95, "highest_NQR_line_MHz": 2.97}, "Au1": {"Vzz_1e21_V_per_m2": -14.7, "asymmetry": 0.85, "Vzz_axis": "along b", "isotope": "197Au", "quadrupole_coupling_size_MHz": 195, "highest_NQR_line_MHz": 109}, "Au2": {"Vzz_1e21_V_per_m2": 4.94, "asymmetry": 0.66, "Vzz_axis": "along b", "isotope": "197Au", "quadrupole_coupling_size_MHz": 65.3, "highest_NQR_line_MHz": 35.0}, "Al1": {"Vzz_1e21_V_per_m2": -3.14, "asymmetry": 0.55, "isotope": "27Al", "quadrupole_coupling_size_MHz": 11.1, "highest_NQR_line_MHz": 3.17}, "Al2": {"Vzz_1e21_V_per_m2": -0.42, "asymmetry": 0.15, "isotope": "27Al", "quadrupole_coupling_size_MHz": 1.49, "highest_NQR_line_MHz": 0.444}}}, "structure": {"cell": {"a": 8.441, "b": 8.65, "c": 10.174}, "sites": [["Mg", "8l", 0, 0.1924, 0.1533], ["Mg", "8m", 0.3068, 0, 0.2516], ["Mg", "8n", 0.3093, 0.3017, 0], ["Au", "4e", 0.1993, 0, 0], ["Au", "4i", 0, 0, 0.3576], ["Al", "2b", 0, 0.5, 0.5], ["Al", "2d", 0.5, 0, 0.5]], "relaxed_in": "r²SCAN", "starting_structure": "a guess, made by putting other elements into a known structure and scaling its cell"}, "ground_state": {"method": "r²SCAN", "program": "dft", "energy_above_hull_meV_per_atom": 67, "magnetic_order": "none"}, "notes_on_the_results": {"notes": ["At Au2, a coarser mesh of k-points changes the gradient by 15%.", "By Löwdin's projections in the DFT code, Au1's d orbitals hold 9.78 electrons, and dxy + dx²−y² − (dxz + dyz)/2 − dz² is −0.02, with z along the axis of Vzz; Au2's d orbitals hold 9.83 electrons, and dxy + dx²−y² − (dxz + dyz)/2 − dz² is −0.01, with z along the axis of Vzz. These counts move charge from anions to cations, so they compare only between sites with like neighbours, and to about 0.03 electron. A positive imbalance makes Vzz more positive, but uneven p orbitals, which aren't counted, often outweigh it.", "The gradient at Au1 and Au2 is less sure than the known error says. Those of linear gold(I) were 11 to 38% too small, and those of square-planar gold(III) up to 1.9 mm/s off, most of all where the measured one is near zero.", "At Mg1, Mg2, Mg3, Al1 and Al2, a coarser mesh of k-points may change the gradient by up to a quarter, or by 0.04 × 10²¹ V/m² where it is small.", "Where the asymmetry is near 1, Vzz's sign and axis say little."]}, "run_times": {"this_property": ["r²SCAN single point with electric field gradients (18 atoms, 8×8×8 k-mesh): 2.6 min on 4 vCPUs (Intel Xeon).", "r²SCAN single point with electric field gradients on a coarser k-mesh as a check (18 atoms, 256 k-points): 2.1 min on 4 vCPUs (Intel Xeon).", "r²SCAN single point (18 atoms, 256 k-points): 25 s on 16 vCPUs (Intel Xeon).", "Together these used 26 vCPU-minutes."]}}